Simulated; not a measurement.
{"formula": "Pb2Bi2O7", "space_group": "Cm", "property": "refractive index and optical absorption", "method": {"name": "r²SCAN by independent particles, moved to HSE06's gap, without excitons, local fields, phonons or spin–orbit coupling", "program": "dft", "known_error": "In our tests on 54 crystals with direct gaps over 1.2 eV, it missed the refractive index measured below the gap by 3% on average, while Abbe numbers were about a quarter too high, and absorption near the edge was often only half the measured."}, "notes": ["If p, d or f levels of Pb and Bi form a band edge, spin–orbit coupling mixes them, which can brighten a weak or forbidden transition, though not one that parity forbids, and can shrink the spread between polarisations.", "The onsets share the error of HSE06's gap. In our tests on 150 semiconductors to which it gave 1 to 4 eV, HSE06 missed the measured gap by 0.3 eV on average, and was up to about 1 eV too narrow in ionic ones.", "Coordinates of k are in the reciprocal axes of the conventional cell.", "The remaining notes are on the crystal's structure and ground state.", "The gap in r²SCAN is typically 20 to 30% too narrow, by our tests."], "caution": "Some of these results are doubtful; see the notes after them.", "structure": {"cell": {"a": 8.325, "b": 7.065, "c": 5.481, "beta": 92.41}, "sites": [["Pb", "2a", 0, 0, 0], ["Pb", "2a", 0.4949, 0, 0.9699], ["Bi", "4b", 0.231, 0.2477, 0.5052], ["O", "2a", 0.2001, 0, 0.2718], ["O", "2a", 0.2747, 0, 0.7472], ["O", "2a", 0.7455, 0, 0.8985], ["O", "4b", 0.4808, 0.2287, 0.2224], ["O", "4b", 0.5086, 0.2741, 0.724]], "relaxed_in": "r²SCAN", "starting_structure": "a calculated one from the Alexandria database"}, "values": {"refractive_index_at_long_wavelengths": 2.47, "electronic_permittivity": 6.09, "refractive_index_at_589_nm": 2.71, "refractive_index_at_589_nm_by_polarisation": {"at 29° from a": 2.67, "along b": 2.72, "at 32° from c": 2.74}, "birefringence_at_long_wavelengths": 0.074, "birefringence_at_589_nm": 0.069, "abbe_number": null, "onset_of_direct_absorption_at_1_per_μm_eV": 2.03, "onset_above_band_gap_eV": 0.27, "onset_of_direct_absorption_at_10_per_μm_eV": 2.83, "direct_absorption_at_589_nm_per_μm": 1.3, "efficiency_of_an_ideal_solar_cell_0.5_μm_thick_by_direct_absorption_percent": 17.5}, "ground_state": {"method": "r²SCAN", "program": "dft", "energy_above_hull_meV_per_atom": 65, "magnetic_order": "none"}, "notes_on_the_results": {"notes": ["Every transition is moved up by 0.61 eV, which makes the least direct gap 1.76 eV, as in HSE06. That is also its band gap.", "The transition across r²SCAN's least direct gap, at the zone-boundary point k = (0, 0, 0.5), is weak: its Kane energy 2|p|²/m is 0.02 eV, as a mean over polarisations. The first transition at that point whose mean Kane energy is 1 eV or more lies 1.14 eV higher.", "Some polarisation reaches 1 per μm at 1.97 eV, and at 2.48 eV all of them do, a spread of 0.51 eV. The first polarisation lies along b and the last at 12° from a, 90° apart.", "Up to 9 eV, the mean ε₂, smoothed by 0.1 eV, has peaks of 4.6 at 3.3 eV, 4.8 at 5.1 eV and 8.5 at 7.0 eV.", "Light of 589 nm lies above the direct gap, so the index there is the real part of a complex one, which we haven't tested and which can change fast with the wavelength. The mean index rises by 0.2697 from 656 to 486 nm, for an Abbe number of 6.3, which doesn't count, since the crystal absorbs at or near those wavelengths.", "Sunlight (AM1.5G) offers 20.9 mA/cm² above the band gap of 1.76 eV, of which a film 500 nm thick on a mirror, with no reflection at its front, absorbs 13.2. With only the radiative loss of a perfect absorber with that gap, a film's efficiency would be 17.5%.", "The remaining notes are on the crystal's structure and ground state.", "The crystal lies 65 meV per atom above another structure of this formula, one built by analogy with a form of Bi₂Hf₂O₇, in space group Fdd2."]}, "run_times": {"this_property": ["HSE06 single point with band energies (11 atoms, 108 k-points, bands at 2 k-points): 43 s on 16 vCPUs (Intel Xeon).", "r²SCAN single point with independent-particle optics (11 atoms, 96 k-points, 24-point k-mesh for the optics, 85 bands, k·p interpolation between the k-points): 30 s on 4 vCPUs (Intel Xeon).", "r²SCAN single point with independent-particle optics (11 atoms, 96 k-points, 1 k-point for the optics, 15 empty bands): 20 s on 4 vCPUs (Intel Xeon).", "Together these used 15 vCPU-minutes."]}}